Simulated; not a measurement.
{"formula": "Sr2CoOsO6", "space_group": "P-1", "property": "band gap", "method": {"name": "HSE06, without phonons or spin–orbit coupling", "program": "dft", "known_error": "In our tests on 44 magnetic insulators of 3d metals, HSE06 missed the measured gap, mostly an edge of absorption, by 0.7 eV on average, and was usually too wide."}, "notes": ["Whether the gap is direct is judged in the zone of the magnetic cell, which is twice as large as the crystal's primitive cell and folds its bands.", "HSE06 with spin–orbit coupling isn't set up here for magnets.", "Spin–orbit coupling, which is left out, may change this gap.", "An atomic sphere holds only a third to three quarters of a 4d or 5d ion's spin.", "The remaining notes are on the crystal's structure and ground state.", "The ground state's two gaps alone don't show whether spin–orbit coupling has inverted the bands.", "The magnetic orders were compared without spin–orbit coupling, which is strong on Os, and can change which is lowest.", "r²SCAN+U can choose the wrong magnetic order, or give one to a crystal that really has none.", "With a U, an order of the d orbitals can distort a crystal far more than it really does."], "caution": "Some of these results are doubtful; see the notes after them.", "structure": {"cell": {"a": 5.495, "b": 5.542, "c": 5.587, "alpha": 119.35, "beta": 119.03, "gamma": 90.2}, "sites": [["Sr", "2i", 0.2507, 0.7473, 0.5005], ["Co", "1a", 0, 0, 0], ["Os", "1e", 0.5, 0.5, 0], ["O", "2i", 0.2122, 0.2865, 0.9806], ["O", "2i", 0.2539, 0.2875, 0.5179], ["O", "2i", 0.314, 0.7949, 0.038]], "relaxed_in": "r²SCAN+U (U = 2.3 eV on Co)", "starting_structure": "a calculated one from the Materials Project"}, "values": {"band_gap_eV": 1.06, "gap_type": "indirect", "least_direct_gap_eV": 1.22, "band_gap_with_spin_orbit_eV": null, "sizes_of_the_largest_moments_within_atomic_spheres_μB": {"Co": 2.64, "Os": 0.89, "O": 0.16}}, "ground_state": {"method": "r²SCAN+U", "program": "dft", "energy_above_hull_meV_per_atom": 0, "band_gap_eV": 0.0, "band_gap_with_spin_orbit_eV": 0.06, "magnetic_order": "antiferromagnetic"}, "notes_on_the_results": {"notes": ["HSE06 can hold up moments and open a false gap in a compound of a 4d or 5d metal that is really a metal, as many ruthenates and molybdates are.", "The structure was relaxed as a metal's, since r²SCAN+U leaves it no gap.", "The remaining notes are on the crystal's structure and ground state.", "The crystal's relaxation began in space group I4/m with 10 atoms in the primitive cell, and didn't keep that symmetry.", "The crystal comes out as a metal with its U, which suits insulators: a U favours moments, and an order of charges or orbitals that would open a gap can be missed."]}, "run_times": {"this_property": ["HSE06 single point (20 atoms, 64 k-points, spin-polarised): 82 s on 16 vCPUs (AMD EPYC).", "HSE06 single point with band energies, 2 runs (20 atoms, 64 k-points, spin-polarised): 1.8 min (bands at 15 k-points) and 2.3 min (bands at 7 k-points) on 16 vCPUs (AMD EPYC).", "Together these used 87 vCPU-minutes."]}}